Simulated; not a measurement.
{"material": "amorphous Ta₀.₈Zr₀.₂O₂.₄ on 4H-SiC", "family": "amorphous insulators on GaN and silicon carbide", "design": {"channel": "4H-SiC", "host": "Ta", "guest": "Zr", "share": 0.2, "nitrogen": 0}, "what": "band alignment of amorphous Ta₀.₈Zr₀.₂O₂.₄ on 4H-SiC(0001)", "method": "The line-up is the mean of 10 stacks in r²SCAN, and the insulator's edges are the median of 6 vibrating cells in dielectric-dependent PBE0. All were quenched with the learned potential PET-MAD. The channel's edges are HSE06's, with spin–orbit coupling. The code is our DFT code, but for the channel's lattice and spin–orbit shift and the permittivity, which are VASP's. The interfaces are abrupt, with no interlayer. A stack has a gap if r²SCAN gives it over 0.3 eV at its one k-point. The others are averaged in, and the barriers are unsound if they are the majority. The optical permittivity is from r²SCAN in VASP.", "check_against_measurements": {"summary": "Barriers for holes were compared with 18 photoemission values from three groups, mostly of simple oxides on GaN. A change of insulator within one group's values was 0.63 eV off, against 1.03 eV for predicting no change, but among the metal oxides alone it was hardly better than predicting no change. Barriers for electrons failed the same check (1.6 eV off, no better than no change), and oxynitrides, the interface's own dipole and the other properties are unchecked.", "properties": {"barrier for holes": {"bar": "missed, with an error in a change of 0.63 eV, where 0.5 was allowed and predicting no change gives 1.03", "least_change_taken_as_resolved": "0.65 eV"}}, "failed": {"barrier for electrons": "an error in a change of 1.63 eV, against a bar of 0.50 and 1.60 for predicting no change"}}, "known_limit": "Against 12 measured cases on GaN and SiC, ten of this method's conduction edges were within about 0.8 eV, as often high as low. MgO's was about 3 eV too low, and that of an oxide of Al and Ti 1.5 eV too high. So a change in the barrier for electrons between insulators was no better than predicting none.", "caveats": ["By our own rule, a cell is partly crystallised if its cations' strongest Bragg peak is over half a perfect crystal's. Glassy ones have 0.15 to 0.4 of it, and some lie between.", "The hybrid's gaps of these glasses can miss those of real films by about 2 eV either way. Silica's is 9.9 eV against a measured 8.9 (Afanas'ev and Stesmans, 2000), and MgO's barriers on GaN are 2.3 eV for holes and 0.1 for electrons, against a measured 1.2 and 2.8 (Supardan and colleagues, 2019)."], "percent_of_stacks_with_a_gap": 100.0, "channel_gap_ev": 3.137, "values": {"electron_barrier_ev": 0.389, "hole_barrier_ev": 2.036, "insulator_gap_ev": 5.563, "density_g_cm3": 6.543, "optical_permittivity": 3.998}, "standard_errors_of_sampling": {"electron_barrier_ev": 0.093, "hole_barrier_ev": 0.096, "insulator_gap_ev": 0.087, "density_g_cm3": 0.109, "optical_permittivity": 0.057}, "partly_crystallised_but_counted_with_the_rest": {"stacks": "0 of 10", "cells_of_the_glass": "0 of 6"}, "definitions": "The barrier for holes is the channel's valence edge less the insulator's, and that for electrons is the insulator's conduction edge less the channel's. By our own rule, the glass's valence edge passes over one filled level for every 20 anions, which in oxides usually puts it 0.2 to 0.7 eV under the highest, and with nitrogen can put it further. Its conduction edge passes over up to as many empty levels that are spread over fewer than ten atoms.", "run_times": ["r²SCAN and HSE06 on the channel's crystal in our DFT code (8 atoms): 8 s on 16 vCPUs (Intel Xeon).", "melt, quench and vibrations of the glass with PET-MAD, 6 runs (102 atoms): 1,715 to 2,335 s each on 4 vCPUs (AMD EPYC).", "r²SCAN relaxation of the glass in our DFT code, 6 runs (102 atoms): 155 to 706 s each on 16 vCPUs (AMD EPYC, Intel Xeon).", "levels of the glass in our DFT code, once with HSE06 and twice with dielectric-dependent PBE0, 6 runs (102 atoms): 249 to 494 s each on 16 vCPUs (AMD EPYC, Intel Xeon).", "melt and quench of the insulator on the channel with PET-MAD, 10 runs (265 atoms): 671 to 2,036 s each on 16 vCPUs (AMD EPYC, Intel Xeon).", "r²SCAN relaxation of the stack in our DFT code, 10 runs (361 atoms): 168 to 348 s each on 16 vCPUs (AMD EPYC, Intel Xeon)."]}